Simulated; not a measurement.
{"material": "amorphous Hf₄₅Si₂₈Mg₁₈Ti₉ oxide", "nominal_atomic_percent": {"Hf": 15.96, "Mg": 6.38, "O": 64.54, "Si": 9.93, "Ti": 3.19}, "how_its_cells_were_made": "The learned potential PET-MAD-S 1.6 cooled 6 melts of about 100 atoms (starting temperature 4200 to 4500 K) at 93 to 99 K/ps, with its pressure corrected to DFT's, to 45% of their starting temperature, and then to 300 K in a few ps. VASP, in r²SCAN+rVV10 without spin, then relaxed each glass's atoms and volume at 0 K. Springs kept the hot anions from pairing. So fast a quench leaves more disorder than a real glass has, and the composition may really crystallise or unmix.", "cell": "Number 2 of 6. One cell's values scatter about the glass's.", "atoms_in_the_cell": {"Hf": 16, "Mg": 7, "O": 65, "Si": 10, "Ti": 3}, "structure": {"method": "A learned potential's quench, last relaxed in r²SCAN+rVV10 by our DFT code.", "cubic_cell_side_angstrom": 10.789, "positions_angstrom": {"Hf": [[0.46, 8.33, 1.85], [7.35, 4.01, 7.9], [7.55, 0.98, 8.93], [3.38, 1.29, 3.97], [9.06, 1.18, 6.08], [4.04, 1.65, 8.62], [7.37, 3.92, 0.69], [4.9, 5.66, 10.1], [7.42, 7.47, 8.98], [9.96, 8.94, 7.31], [5.92, 9.68, 10.66], [0.36, 0.9, 8.74], [5.8, 2.15, 5.89], [1.22, 4.99, 1.76], [2.2, 9.4, 9.71], [3.57, 8.21, 1.9]], "Mg": [[8.15, 6.36, 5.51], [6.87, 3.91, 4.01], [9.14, 2.93, 3.12], [8.82, 9.1, 4.04], [2.08, 0.44, 6.44], [6.31, 6.97, 2.06], [0.12, 6.76, 9.67]], "O": [[3.95, 9.29, 0.03], [2.03, 7.73, 4.78], [6.94, 5.46, 9.34], [0.63, 5.72, 8.03], [1.51, 0.39, 10.7], [9.56, 3.74, 1.06], [10.1, 7.05, 6.1], [4.59, 6.78, 0.9], [4.89, 9.2, 6.93], [8.65, 4.9, 3.91], [8.46, 2.39, 7.56], [6.85, 7.93, 0.07], [4.76, 2.96, 4.17], [0.26, 1.2, 6.8], [6.55, 4.16, 6.03], [3.45, 4.85, 9.02], [7.62, 0.16, 0.26], [5.48, 0.56, 9.46], [9.18, 0.03, 8.14], [6.82, 0.51, 6.88], [6.96, 9.47, 8.78], [8.9, 5.13, 7.12], [3.03, 4.26, 1.86], [8.13, 7.33, 3.55], [2.02, 6.84, 2.05], [9.57, 9.41, 1.38], [4.06, 6.85, 6.27], [7.32, 2.95, 2.33], [4.35, 7.7, 3.68], [5.26, 7.19, 8.62], [9.86, 1.75, 10.02], [2.56, 0.25, 8.36], [9.39, 7.61, 8.86], [7.85, 5.8, 1.47], [6.64, 9.24, 4.68], [2.99, 1.28, 2.08], [2.85, 8.12, 8.33], [0.86, 9.41, 6.31], [0.41, 9.65, 8.76], [3.93, 1.39, 6.36], [5.46, 4.21, 0.44], [1.05, 8.07, 10.7], [5.64, 2.73, 7.89], [5.27, 0.49, 3.96], [1.48, 2.76, 8.63], [9.63, 1.27, 1.77], [8.92, 9.92, 5.8], [1.05, 2.65, 0.91], [10.3, 6.43, 2.2], [0.38, 4.44, 5.85], [0.94, 5.14, 10.53], [0.41, 3.97, 3.27], [2.33, 10.44, 4.61], [7.49, 7.78, 6.86], [5.64, 9.36, 2.08], [0.01, 9.06, 3.8], [3.4, 2.19, 10.41], [5.74, 5.36, 3.19], [2.0, 2.49, 4.79], [10.13, 2.24, 4.67], [7.8, 10.54, 2.89], [7.58, 2.03, 4.88], [3.14, 5.4, 4.38], [2.06, 9.43, 2.09], [7.47, 2.84, 9.78]], "Si": [[8.81, 6.06, 2.76], [8.67, 10.73, 1.49], [6.24, 10.14, 3.4], [10.25, 2.35, 0.66], [2.32, 1.6, 0.65], [4.21, 7.83, 7.55], [3.43, 6.93, 4.79], [10.43, 5.58, 6.73], [1.3, 9.16, 4.79], [0.6, 3.28, 4.72]], "Ti": [[6.64, 9.44, 6.57], [1.71, 4.45, 9.0], [4.2, 4.49, 3.23]]}}, "density": {"method": "The volume that VASP's r²SCAN+rVV10 gave after the learned potential's quench.", "known_error": "It was 4% from the measured density (root mean square) in 45 oxide glasses and dense films.", "g_per_cm3": 5.94}, "thermal_conductivity": {"method": "Calculated by the harmonic theory of Allen and Feldman, in r²SCAN+rVV10 without spin, by our plane-wave PAW DFT code. That relaxed the cell's atoms again at its volume, to 0.003 eV/Å, and found its force constants by perturbation theory, at 500 eV and Γ. They were interpolated to 4×4×4 wavevectors, with the long-ranged forces of the Born charges. A mode's diffusivity sums its couplings to the others by the heat flux, and we gave that sum's delta function a Gaussian's standard deviation of 1.2 meV, which is four spacings of the lower half of the modes. The modes have Bose–Einstein statistics, and the structure is frozen at every temperature. Anharmonicity, the long free paths of sound waves, any electrons' heat and a film's interfaces are left out.", "known_error": "It usually reads low, and it failed its check on films. For about 55 bulk oxide glasses at room temperature, it gave a median 0.8 of the measured value, and 0.65 to 1.1 for eight in ten. About a quarter of those were measured as diffusivities, which we multiplied by our own heat capacities. For 19 oxide and nitride films the median was 0.8 too, but that range was 0.5 to 1.6, and it predicted the changes between one laboratory's films no better than assuming none. In–Zn and In–Ga–Zn oxides read 0.45 to 0.75, and no oxide of Hf or Zr could be checked. Other temperatures are nearly unchecked, and the cold values can be much lower still, as Si₃N₄'s was at 100 K.", "cautions": ["Some of these results are doubtful; see the notes after them."], "at_300_k_w_per_m_k": 0.803, "along_x_y_and_z_at_300_k_w_per_m_k": [0.851, 0.763, 0.795], "by_temperature_w_per_m_k": {"100 K": 0.41, "150 K": 0.558, "200 K": 0.667, "250 K": 0.745, "300 K": 0.803, "400 K": 0.879, "500 K": 0.923, "600 K": 0.951}, "notes_on_the_results": {"cautions": ["In this cell, some interpolated modes away from Γ are imaginary, and are left out."]}}, "dielectric_response": {"method": "Perturbation theory in r²SCAN+rVV10 by our DFT code, on a shifted 2×2×2 mesh, with the ions' part from the harmonic modes at Γ. One soft mode can dominate that part in a cell.", "known_error": "These weren't themselves checked against measurements. In 356 oxide cells both constants were a median 2% above those of a method in VASP, whose static constant erred by about 25% against measured oxides. That one was 1.6 to 1.8 times too high for five of nine films with much La or Zr, and only 0.4 to 0.6 of the four highest measured constants, those of Nb₂O₅, SrTa₂O₆, LaLuO₃ and a bismuth borate.", "electronic_dielectric_constant": 3.48, "static_dielectric_constant": 19.2, "mean_born_charges_e": {"Hf": 4.7, "Mg": 2.22, "O": -2.14, "Si": 3.63, "Ti": 4.09}}, "run_times": ["r²SCAN+rVV10 relaxation, perturbation theory with a field and Allen–Feldman sums in our DFT code (101 atoms): 597 s on 16 vCPUs (AMD EPYC)."]}